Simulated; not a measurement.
{"formula": "Tl3UPu2Te6", "space_group": "C2/m", "property": "Bader charges", "method": {"name": "r²SCAN+rVV10, with Bader's analysis of the density", "program": "our DFT code", "known_error": "In our tests on over 100 crystals, our DFT code's and VASP's mean charges of an element differed by 0.01 e in the median, and by about 0.3 e at most, in perchlorates, where our DFT code's match a calculation with all the electrons."}, "notes": ["A Bader charge is not an oxidation state: in a salt it's usually smaller, and in an alloy it also counts how the atoms share the space.", "Our own script averages the atoms' charges, and gives any maximum of the density on a bond between two like atoms of a non-metal or metalloid to those atoms.", "The values leave out spin–orbit coupling.", "The remaining notes are on the crystal's structure and ground state.", "A partly filled 5f shell has several states in r²SCAN, and a calculation can end in one that is up to 0.1 eV per atom above the lowest, with another gap and another ranking of the magnetic orders. In our tests, r²SCAN's volumes for metals with moments on uranium, plutonium or americium ran from 6% too small to 15% too large.", "The ground state's moments on uranium and plutonium are the spins alone, without the orbital moments that spin–orbit coupling brings. The real moments on uranium and plutonium, and their order, may be quite different, and in many such metals they vanish.", "r²SCAN+rVV10 can choose the wrong magnetic order, or give one to a crystal that really has none."], "caution": "The crystal's structure or ground state is in some doubt; see the notes after the results.", "structure": {"cell": {"a": 7.784, "b": 13.642, "c": 8.47, "beta": 108.14}, "sites": [["Tl", "2a", 0, 0, 0], ["Tl", "4g", 0, 0.3328, 0], ["U", "2d", 0, 0.5, 0.5], ["Pu", "4h", 0, 0.167, 0.5], ["Te", "4i", 0.2405, 0, 0.7191], ["Te", "8j", 0.24, 0.334, 0.7198]], "relaxed_in": "r²SCAN+rVV10", "starting_structure": "a calculated one from the Alexandria database"}, "values": {"mean_charges_e": {"Tl": 0.49, "U": 1.71, "Pu": 1.56, "Te": -1.05}, "mean_basin_volumes_Å3": {"Tl": 32.5, "U": 24.3, "Pu": 23.7, "Te": 43.0}}, "ground_state": {"method": "r²SCAN+rVV10", "program": "our DFT code", "energy_above_hull_meV_per_atom": 0, "magnetic_order": "antiferromagnetic", "kind_of_order_is_decided_in_this_method": false}, "notes_on_the_results": {"notes": ["The remaining notes are on the crystal's structure and ground state.", "The magnetic order is undecided, since the lowest states are too close to rank with confidence.", "In r²SCAN+rVV10, a gap as narrow as this crystal's is often half the real one, or less."]}, "run_times": {"this_property": ["Our DFT code, r²SCAN+rVV10 single point with Bader charges (24 atoms, 120 k-points, spin-polarised): 28 min on 32 vCPUs (Intel Xeon)."]}}